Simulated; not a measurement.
{"formula": "Ag3Sn2Si3P6", "space_group": "I-43m", "property": "point defect", "of": {"defect": "N on P's site"}, "method": {"name": "DD-RSH-CAM supercell at one k-point, with the atoms held where r²SCAN left them after a search in PBEsol, and corrected for its size", "program": "VASP 6.6.1, with our DFT code for the band gap and the permittivities, and pydefect 0.10.1 for the correction", "known_error": "This sort of defect wasn't checked systematically, but donors' levels deeper than 0.1 eV were 0.4 eV from measured ones on average, and anion vacancies' 0.2 eV."}, "notes": ["Those differ slightly, which adds to the error of any difference between the runs, and can by itself fail a check.", "Charges from +2 to −2 were calculated, in a supercell of 56 atoms whose images lie 10.4 Å apart. There, at one mean-value k-point, away from Γ, VASP relaxed 15 defect structures with PBEsol, and then, with r²SCAN, the best at each charge that the defect held. A relaxation stops, often at its first step in the second functional, once it is predicted to gain under 4 meV more in the first or 8 meV in the second, and that gain is counted. One that runs out of steps may have up to 50 meV left. The size correction (after Kumagai and Oba) uses a static permittivity of 19.6, from our DFT code's perturbation theory with r²SCAN. That functional gives this crystal a direct gap of only 0.40 eV, so the permittivity is a rough one, from a coarse k-mesh that avoids the points of high symmetry.", "An electron that might trap itself beside it wasn't sought. Only the nearest neighbours are listed, so longer bonds may be left out."], "caution": "The crystal's structure or ground state is in some doubt; see the notes after the results.", "structure": {"cell": {"a": 10.407}, "sites": [["Ag", "12e", 0.1966, 0, 0], ["Sn", "8c", 0.2053, 0.2053, 0.2053], ["Si", "12d", 0.25, 0.5, 0], ["P", "24g", 0.1257, 0.1257, 0.6266]], "relaxed_in": "r²SCAN", "starting_structure": "a measured one from the Crystallography Open Database"}, "values": {"host_band_gap_eV": 0.4, "stable_charges": [0], "transition_levels": []}, "ground_state": {"method": "r²SCAN", "program": "our DFT code", "energy_above_hull_meV_per_atom": 0, "magnetic_order": "none"}, "notes_on_the_results": {"notes": ["VASP then ran DD-RSH-CAM on one of the defect's structures and on the perfect cell, with the atoms held. Those are the states that were stable in r²SCAN or might become so, and the hybrid hasn't tested any other charge. The valence-band top is the perfect cell's highest level, moved by r²SCAN's step from its k-point to the true top, and the gap of 0.4 eV is DD-RSH-CAM's by our DFT code. These values leave out spin–orbit coupling, which hardly changes the ground state's gap. DD-RSH-CAM's share of exact exchange falls from 100% at short range to 5% at long range, which is the inverse of the crystal's electronic permittivity, and is half way between at 0.4 Å.", "The defect is neutral at every Fermi level, with no level found in the gap. No positive state was found to be stable in the gap. No negative state was found to be stable in the gap.", "Counting from the valence-band top, the study from r²SCAN's energies, in HSE06's gap of 0.5 eV, has no level in the gap.", "At a charge of 0, it has 2 Si at 1.75 Å and 1 Sn at 2.33 Å, where P had 2 Si at 2.26 Å, 1 Ag at 2.61 Å and 1 Sn at 2.62 Å (of which 1 Ag is now 3.45 Å away), and lies 0.6 Å off the site.", "The remaining notes are on the crystal's structure and ground state.", "In r²SCAN, a gap as narrow as this crystal's is often half the real one, or less."]}, "run_times": {"this_property": ["Our DFT code, r²SCAN DFPT permittivity and Born charges with their ground state (28 atoms, 4×4×4 k-mesh, further k-points of its own for the field's response): 4.1 min on 16 vCPUs (AMD EPYC).", "Our DFT code, RPA@r²SCAN dielectric matrix at one q-point with its ground state (28 atoms, 1 k-point, 2,351 empty bands, 100 eV screening cutoff): 59 s on 16 vCPUs (AMD EPYC).", "Our DFT code, DD-RSH-CAM single point (28 atoms, 3×3×3 k-mesh): 1.8 min on 16 vCPUs (AMD EPYC).", "Our DFT code, DD-RSH-CAM's screened stand-in single point with band energies (28 atoms, 3×3×3 k-mesh, bands at 2 k-points): 3.1 min on 16 vCPUs (AMD EPYC).", "Our DFT code, r²SCAN single point (28 atoms, 3×3×3 k-mesh): 10 s on 4 vCPUs (Intel Xeon 6975P-C).", "Our DFT code, HSE06 single point with band energies (28 atoms, 3×3×3 k-mesh, bands at 2 k-points): 2.4 min on 16 vCPUs (AMD EPYC).", "Our DFT code, r²SCAN single point with band energies (28 atoms, 32 k-points, bands at 4 k-points): 20 s on 4 vCPUs (AMD EPYC 9R45).", "Our DFT code, r²SCAN DFPT permittivity and Born charges with their ground state (28 atoms, 3×3×3 k-mesh): 5.4 min on 16 vCPUs (AMD EPYC).", "Our DFT code, r²SCAN DFPT Γ-point phonons with their ground state (28 atoms, 3×3×3 k-mesh): 3.0 min on one H100 GPU.", "pydefect, finite-size charge corrections, 12 runs: 2 to 4 s each on 4 vCPUs (AMD EPYC), summing to 33 s.", "Its runs, timed or not, include those on the perfect crystal, and the semilocal search for the defect's structures."]}}